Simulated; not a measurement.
{"formula": "CoSb2O6", "space_group": "P4_2/mnm", "property": "relaxed structure and formation energy", "method": {"name": "r²SCAN+U (U = 2.3 eV on Co)", "program": "dft", "known_error": "On oxides and halides with a U in our tests, it missed measured formation enthalpies by 0.03 eV per atom and volumes by 1% on average. Its competing phases and elements may have used any of our builds. Put on one zero, their energies agreed within 0.13 meV per atom in nine of ten, but about one magnetic run in fifty ended in another state."}, "notes": ["A learned potential took the relaxation's first steps, and DFT finished it. No distortion of lower symmetry was looked for, except any that an order of spins or orbitals brings, so the crystal may be unstable against one.", "The values with spin–orbit coupling rest on a further run, with no atom moved and the spins started along c. All the others leave it out.", "The hull is built from a list of measured and predicted phases of these elements, in the same method. Most of those were relaxed by a learned potential and then loosely by DFT, which in a few left the potential's cell as it was.", "The energies of the metals with a U, and of O₂, F₂ and Cl₂, each have a shift that is fitted to measured formation enthalpies.", "A label such as O1 counts that element's sites, in the structure's order.", "The formation energy is relative to Co's fitted energy, rhombohedral Sb and O₂'s fitted energy.", "Its gap is called direct or indirect in the zone of the magnetic cell, which is twice as large as the crystal's primitive cell and folds its bands.", "In our tests on oxides, the gap in r²SCAN with a U missed measured ones by 0.5 eV on average, and was about as often too wide as too narrow.", "r²SCAN+U can choose the wrong magnetic order, or give one to a crystal that really has none."], "caution": "Some of these results are doubtful; see the notes after them.", "values": {"formation_energy_eV_per_atom": -1.635, "energy_above_hull_meV_per_atom": 0, "band_gap_eV": 1.18, "gap_is_direct": true, "least_direct_gap_eV": 1.18, "density_g_per_cm3": 6.5, "volume_Å3_per_atom": 11.31, "magnetic_order": "antiferromagnetic", "kind_of_order_is_decided_in_this_method": true, "net_moment_μB_per_formula_unit": 0.0, "formation_energy_with_spin_orbit_eV_per_atom": -1.626, "band_gap_with_spin_orbit_eV": 1.18, "dimensions_of_bonding": 3, "is_polar": false, "nearest_neighbours_Å": {"Sb–O": 1.98, "Co–O": 2.05}, "neighbours": {"Co": "6 O (2 at 2.05 and 4 at 2.08 Å) [CoO₆ octahedron, angles 78 to 102°]", "Sb": "6 O (2 at 1.98, 2 at 1.99 and 2 at 2.00 Å) [SbO₆ octahedron, angles 77 to 100°]", "O1": "2 Sb at 2.00 Å and 1 Co at 2.05 Å", "O2": "2 Sb at 1.98 and 1.99 Å and 1 Co at 2.08 Å"}, "shortest_distances_of_other_pairs_Å": {"Co–Sb": 3.1, "Sb–Sb": 3.13}, "lowest_mixture_of_other_formulas": [{"formula": "CoSbO4", "space_group": "I4_1md", "share_of_atoms": 0.667, "formation_energy_eV_per_atom": -1.451, "structure_is_by_analogy": true}, {"formula": "SbO2", "space_group": "C2/c", "share_of_atoms": 0.333, "formation_energy_eV_per_atom": -1.597, "structure_is_from": "the Materials Project"}], "energy_above_that_mixture_meV_per_atom": -136}, "measured": ["Measured at an unlisted temperature: a = 4.650 Å and c = 9.276 Å (Reimers et al., Journal of Solid State Chemistry 83, 20, 1989; COD 1530639). The relaxed volume is 1.5% larger. In the measured cell, the relaxed fractional coordinates put every atom within 0.04 Å of its measured place.", "The measured magnetic order is antiferromagnetic, at low temperature (quoted by Rebello et al., arXiv:1306.3961, 2013).", "The measured ordered moment of its Co atoms is 3.3 ± 0.2 μB, extrapolated to 0 K, by neutron diffraction (Reimers et al., Journal of Solid State Chemistry, 1989).", "The measured Néel temperature is 13 K (quoted by Saes et al., Journal of Solid State Chemistry, 1998).", "A real order can be non-collinear, or repeat over a longer distance than any of the few arrangements that are calculated.", "An ordered moment that is measured by neutrons includes the orbital part, and in an antiferromagnet is lowered by zero-point fluctuations of the spins, while a calculated one is the spin within a sphere.", "Measured: optical gap 1.82 eV (powder, UV-visible spectroscopy).", "Measured: volume 11.14 Å³/atom (diffraction)."], "structure": {"cell": {"a": 4.671, "c": 9.327}, "sites": [["Co", "2a", 0, 0, 0], ["Sb", "4e", 0, 0, 0.3322], ["O", "4f", 0.3105, 0.3105, 0], ["O", "8j", 0.3011, 0.3011, 0.3266]], "relaxed_in": "r²SCAN+U (U = 2.3 eV on Co)", "before_relaxation": {"source": "a measured one from the Crystallography Open Database", "space_group": "P4_2/mnm", "cell": {"a": 4.65, "c": 9.276}, "sites": [["Co", "2a", 0, 0, 0], ["Sb", "4e", 0, 0, 0.3358], ["O", "4f", 0.3082, 0.3082, 0], ["O", "8j", 0.3026, 0.3026, 0.3264]]}}, "notes_on_the_results": {"notes": ["Through its 6 O, Co shares edges with 2 Sb, and corners with 8 Sb. Through its 6 O, Sb shares edges with 1 Co and 1 Sb, and corners with 4 Co and 4 Sb (Sb–O–Sb 133°).", "Another structure of this formula, one built by analogy with a form of MnSb₂O₆, in space group P321, lies 37 meV per atom above the crystal.", "The relaxed crystal is itself among the listed phases, one from the Materials Project, and the Materials Project or the COD lists a sample in its space group.", "Occupations of the d shells' natural orbitals, out of 1 for each spin, with U = 2.3 eV on Co: Co, majority 1.00 × 2, 0.99 × 3 and minority 0.99 × 2, 0.12, 0.11, 0.04.", "The electrons with a U may settle in several states, and this is the lowest that a search found in this cell."]}, "run_times": {"relaxation_and_ground_state": ["r²SCAN+U single point, 11 runs: from 9 s (18 atoms, 75 k-points, light settings) to 32 s (36 atoms, 12 k-points, spin-polarised, light settings) on 4 vCPUs (AMD EPYC), summing to 3.4 min.", "r²SCAN+U single point, 4 runs (36 atoms, spin-polarised): from 10 s (32 k-points, light settings) to 40 s (96 k-points) on 16 vCPUs (AMD EPYC), summing to 86 s.", "r²SCAN+U search for the lowest filling of the orbitals, 2 runs (spin-polarised, light settings): 26 s (18 atoms, 18 k-points) and 46 s (36 atoms, 12 k-points) on 4 vCPUs (AMD EPYC).", "r²SCAN+U relaxation (18 atoms, 100 k-points, spin-polarised, 6 steps): 13 s on 16 vCPUs (AMD EPYC).", "r²SCAN+U single point with band energies, 3 runs (36 atoms, spin-polarised): from 25 s (24 k-points, bands at 10 k-points) to 90 s (96 k-points, bands at 52 k-points) on 16 vCPUs (AMD EPYC), summing to 2.8 min.", "r²SCAN+U+SOC single point with band energies (36 atoms, 24 k-points, bands at 10 k-points): 6.4 min on 16 vCPUs (AMD EPYC).", "Together these used 3.2 vCPU-hours."]}}